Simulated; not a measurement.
{"formula": "AgBi5Te8", "space_group": "F-43m", "property": "surface energy and band edges", "of": {"face": "(3 1 1)", "terminations": ["2 Te, with Te at 0.10 Å beneath it as cut", "Bi, with 4 Te at 0.98 Å beneath it as cut"]}, "method": {"name": "r²SCAN+rVV10 on a slab", "program": "dft"}, "notes": ["The cut breaks 7.3 Bi–Te (2.98 to 3.17 Å) and 0.7 Ag–Te (2.82 Å) bonds per nm², for the two new faces together.", "The slab's two sides differ, so its energy and stress are their means, and any pair of numbers is in the order of the terminations.", "The slab is bare and stoichiometric. A learned potential (PET-OMat) chose its cut.", "The values leave out spin–orbit coupling.", "The remaining notes are on the crystal's structure and ground state.", "The ground state's two gaps alone don't show whether spin–orbit coupling has inverted the bands.", "r²SCAN+rVV10 puts Cu's and Ag's filled d levels too high, so such a compound's gap is typically 0.6 to 1.1 eV too narrow, and can close.", "With spin–orbit coupling a gap in r²SCAN+rVV10 is usually too narrow, unless the bands are inverted, so it needn't be nearer the real one than the gap without."], "caution": "Some of these results are doubtful; see the notes after them.", "structure": {"cell": {"a": 12.811}, "sites": [["Ag", "4a", 0, 0, 0], ["Bi", "4c", 0.25, 0.25, 0.25], ["Bi", "16e", 0.6308, 0.6308, 0.6308], ["Te", "16e", 0.3843, 0.3843, 0.3843], ["Te", "16e", 0.8728, 0.8728, 0.8728]], "relaxed_in": "r²SCAN+rVV10", "starting_structure": "a calculated one from the Alexandria database", "slab": {"atoms": 70, "thickness_A": 19.3, "surface_cell": {"a": 9.06, "b": 15.69, "gamma": 106.8}}}, "values": {"mean_surface_energy_J_per_m2": null, "ionisation_energy_eV": null, "electron_affinity_eV": null}, "ground_state": {"method": "r²SCAN+rVV10", "program": "dft", "energy_above_hull_meV_per_atom": 90, "magnetic_order": "none"}, "notes_on_the_results": {"notes": ["As cut, the slab has an electric field inside, from a polar cut or from charge that passes between its sides, and it wasn't relaxed. Another termination of this face needn't have one. Such a field tilts a slab's levels, and makes its energy depend on its thickness. So its figures are unreliable, and none is given as a value."], "on_the_method": {"known_error": "None applies, since it gives no value."}}, "run_times": {"this_property": ["The learned potential PET-OMat, first guess at the structure, which DFT may not use (14 atoms): 9 s on 4 vCPUs (AMD EPYC).", "The learned potential PET-OMat, screening and relaxations of candidate slabs, 5 runs (at most 128 atoms): from 69 s (1 face) to 5.8 min (8 faces) on 16 vCPUs (AMD EPYC), summing to 13 min.", "r²SCAN+rVV10 single point, 18 runs: from 7 s (14 atoms, 36 k-points) to 7.5 min (168 atoms, 4 k-points, cell with vacuum) on 16 vCPUs, summing to 43 min.", "r²SCAN+rVV10 single point, 5 runs (14 atoms): from 17 s (36 k-points) to 35 s (96 k-points) on 4 vCPUs, summing to 2.2 min.", "r²SCAN+rVV10 relaxation in a fixed cell, 5 runs (cell with vacuum): from 48 s (42 atoms, 4 k-points, 9 steps) to 41 min (168 atoms, 2 k-points, 25 steps) on 16 vCPUs, summing to 57 min.", "r²SCAN+rVV10 single point with band energies (70 atoms, 12 k-points, bands at 12 k-points, cell with vacuum): 2.4 min on 16 vCPUs (AMD EPYC).", "r²SCAN+rVV10 single point with band energies (168 atoms, 4 k-points, bands at 10 k-points, cell with vacuum): 20 min on 32 vCPUs (Intel Xeon).", "r²SCAN+rVV10 single point with band energies, 2 runs (14 atoms, bands at 1 k-point): 11 s (16 k-points) and 14 s (3×3×3 k-mesh) on 4 vCPUs (Intel Xeon).", "HSE06 single point with band energies (14 atoms, 3×3×3 k-mesh, bands at 4 k-points): 43 s on 16 vCPUs (AMD EPYC).", "Together these used 42 vCPU-hours.", "These runs were for 8 cuts of its faces together."]}}